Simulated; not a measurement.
{"formula": "As2S3", "space_group": "P2_1/c", "property": "the gap and the moments in a hybrid functional", "method": {"name": "a hybrid functional, starting from the crystal as relaxed in r²SCAN+rVV10", "program": "dft", "settings": {"hybrid": "r2SCANh"}, "run_in": "r²SCANh", "as_run": ["The DFT code calculated the crystal as relaxed in r²SCAN+rVV10, with no atom moved, in r²SCANh, which has 10% exact exchange at every range, with the rest of exchange and correlation from r²SCAN."], "in_general": "Bands and any moments are made self-consistent in the hybrid from the ground state's magnetic order, with atoms held and without spin–orbit coupling. The less a crystal screens, the more exact exchange it needs. In our tests against 125 nonmagnetic solids' measured gaps, HSE06 was mostly nearer where PBE0 gave under 5 eV, which averaged 0.5 too wide. PBE0 was nearer above. Beyond 6.5 eV both fell short. The DFT code gives the levels and the moments, and our own scripts find the band edges among them."}, "notes": ["The DFT code calculated the crystal as relaxed in r²SCAN+rVV10, with no atom moved, in r²SCANh, which has 10% exact exchange at every range, with the rest of exchange and correlation from r²SCAN."], "values": {"band_gap_by_r²SCANh_in_eV": 2.68}, "structure": {"cell": {"a": 4.28, "b": 9.634, "c": 12.196, "beta": 110.06}, "sites": [["As", "4e", 0.0988, 0.3074, 0.2342], ["As", "4e", 0.3759, 0.179, 0.0129], ["S", "4e", 0.0572, 0.706, 0.1224], ["S", "4e", 0.1669, 0.1027, 0.1516], ["S", "4e", 0.3868, 0.6222, 0.9006]], "relaxed_in": "r²SCAN+rVV10", "starting_structure": "a measured one from the Crystallography Open Database"}, "notes_on_the_results": {"notes": ["Band gap (r²SCANh): 2.68 eV, indirect, from the zone-boundary point k = (0.5, 0, 0) to a point near k = (0.07, 0.29, −0.31). The least direct gap is 2.94 eV, at Γ. r²SCAN+rVV10's own gap is 2.08 eV, and its least direct gap is 2.35 eV. Here k is in the reciprocal axes of the conventional cell."]}, "run_times": {"this_calculation": ["r²SCANh single point with band energies (20 atoms, 24 k-points, bands at 5 k-points): 4.3 min on 16 vCPUs (Intel Xeon)."]}}